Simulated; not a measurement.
{"formula": "BeMoF5", "space_group": "C2/c", "property": "refractive index and optical absorption", "method": {"name": "r²SCAN+U by independent particles, moved to HSE06's gap, without excitons, local fields, phonons or spin–orbit coupling", "program": "dft", "known_error": "We have no test on magnets, and in our tests on 54 other crystals with direct gaps over 1.2 eV, it missed the refractive index measured below the gap by 3% on average."}, "notes": ["In a magnet one shift for all transitions is crude, and those within an ion's own shell, which colour many such crystals, are missing.", "The onsets share the error of HSE06's gap. In our one test on a magnet of a 4d or 5d metal HSE06's gap was about 2 eV wider than the measured one, and in 44 magnetic insulators of 3d metals it missed by 0.7 eV on average.", "The remaining notes are on the crystal's structure and ground state.", "The gap in r²SCAN+U may be too narrow, but a U on Mo or W can also open a gap in a crystal that is really a metal.", "r²SCAN+U can choose the wrong magnetic order, or give one to a crystal that really has none."], "values": {"refractive_index_at_long_wavelengths": 1.51, "electronic_permittivity": 2.29, "refractive_index_at_589_nm": 1.53, "refractive_index_at_589_nm_by_polarisation": {"along b": 1.51, "at 30° from c": 1.51, "at 59° from a": 1.55}, "birefringence_at_long_wavelengths": 0.035, "birefringence_at_589_nm": 0.041, "abbe_number": 54, "onset_of_direct_absorption_at_1_per_μm_eV": 4.88, "onset_above_band_gap_eV": 0.52, "onset_of_direct_absorption_at_10_per_μm_eV": 4.93, "direct_absorption_at_589_nm_per_μm": 0, "efficiency_of_an_ideal_solar_cell_0.5_μm_thick_by_direct_absorption_percent": 0.0}, "structure": {"cell": {"a": 7.752, "b": 7.176, "c": 7.628, "beta": 119.08}, "sites": [["Be", "4e", 0, 0.1466, 0.25], ["Mo", "4c", 0.25, 0.25, 0], ["F", "4e", 0, 0.6569, 0.25], ["F", "8f", 0.1072, 0.2702, 0.1677], ["F", "8f", 0.1514, 0.0209, 0.4224]], "relaxed_in": "r²SCAN+U (U = 2.7 eV on Mo)", "starting_structure": "a calculated one from the Alexandria database"}, "ground_state": {"method": "r²SCAN+U", "program": "dft", "energy_above_hull_meV_per_atom": 14, "magnetic_order": "antiferromagnetic"}, "notes_on_the_results": {"notes": ["Every transition is moved down by 0.31 eV, which makes the least direct gap 4.40 eV, as in HSE06. The band gap in HSE06 is 4.35 eV, and without phonons nothing is absorbed between the two.", "The transition across r²SCAN+U's least direct gap, at Γ, is forbidden or nearly so: its Kane energy 2|p|²/m is under 0.01 eV. No transition at that point up to 3.0 eV higher has a mean Kane energy of 1 eV.", "Direct absorption that is under 1 per μm, but can still matter in a thick piece, begins at the least direct gap of 4.40 eV.", "Some polarisation reaches 1 per μm at 4.86 eV, and at 4.94 eV all of them do, a spread of 0.08 eV. The first polarisation lies at 59° from c and the last at 30° from c, 89° apart.", "Up to 11 eV, the mean ε₂, smoothed by 0.1 eV, has 6 peaks, of which the lowest in energy and the most prominent are 0.53 at 5.0 eV, 2.1 at 8.5 eV, 2.3 at 9.1 eV and 2.4 at 9.8 eV."]}, "run_times": {"this_property": ["HSE06 single point with band energies (14 atoms, 45 k-points, bands at 5 k-points, spin-polarised): 20 s on 16 vCPUs (Intel Xeon).", "PBEsol+U single point (14 atoms, 18 k-points, spin-polarised): 11 s on 4 vCPUs (Intel Xeon).", "HSE06 single point (14 atoms, 45 k-points, spin-polarised): 24 s on 16 vCPUs (Intel Xeon).", "r²SCAN+U single point with independent-particle optics (14 atoms, 243 k-points, 102 bands, k·p interpolation between the k-points, spin-polarised): 94 s on 16 vCPUs (Intel Xeon).", "r²SCAN+U single point with independent-particle optics (14 atoms, 243 k-points, 1 k-point for the optics, 37 empty bands, spin-polarised): 43 s on 16 vCPUs (Intel Xeon).", "Together these used 49 vCPU-minutes."]}}